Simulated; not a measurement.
{"formula": "Pt3Si", "space_group": "Pnma", "property": "pair of antisites", "of": {"defect": "Pt and Si on each other's sites", "charge": 0}, "method": {"name": "r²SCAN supercell, relaxed in a fixed cell", "program": "dft", "known_error": "It wasn't checked against measurement; in seven tests a larger cell changed it by up to 0.34 eV, and may change it by more where the two atoms aren't neighbours or leave their sites."}, "notes": ["Two nearby atoms of unlike elements, from among Pt and Si, were exchanged in a supercell of 64 atoms that repeats every 11.0 Å, and all atoms were relaxed in the fixed cell.", "An element's sites are numbered in the order in which the structure lists them.", "The values leave out spin–orbit coupling."], "values": {"energy_to_exchange_two_nearby_atoms_eV": 1.89}, "structure": {"cell": {"a": 5.656, "b": 7.574, "c": 5.54}, "sites": [["Pt", "4c", 0.0043, 0.25, 0.0796], ["Pt", "8d", 0.1807, 0.0482, 0.6867], ["Si", "4c", 0.4127, 0.25, -0.0023]], "relaxed_in": "r²SCAN", "starting_structure": "a calculated one from the Materials Project"}, "ground_state": {"method": "r²SCAN", "program": "dft", "energy_above_hull_meV_per_atom": 72, "magnetic_order": "none"}, "notes_on_the_results": {"notes": ["The cheapest pair is Pt1–Si (2.35 Å), whose exchange takes 1.89 eV.", "The mean distance to the atoms that were nearest to each site goes from 2.38 to 2.51 Å with Si on Pt1's site (1 Pt and 1 Si, which end at 2.24 to 2.77 Å) and from 2.43 to 2.63 Å with Pt on Si's site (1 Si and 5 Pt, which end at 2.24 to 2.76 Å).", "A learned potential (PET-OMat) gave DFT its first guesses, and found no other low minimum by pushing the atoms around this pair, leaving aside any in which it goes back. Also relaxed: Pt2–Si (2.38 Å), 0.07 eV higher; Pt1–Si (2.40 Å), 0.08 eV higher; Pt2–Si (2.65 Å), 0.75 eV higher. Part of that comparison is only on the relaxation's coarser k-points. A further pair was relaxed only with that potential, which can't rule out Pt2–Si (2.55 Å)."]}, "run_times": {"this_property": ["The learned potential PET-OMat, relaxations of a supercell with an antisite pair (64 atoms, 5 defect positions): 64 s on 16 vCPUs (AMD EPYC).", "r²SCAN relaxation in a fixed cell, 5 runs (64 atoms, 16 k-points): from 72 s (5 steps) to 1.8 min (7 steps) on 16 vCPUs (AMD EPYC), summing to 6.9 min.", "r²SCAN single point, 12 runs: from 18 s (16 atoms, 576 k-points) to 5.0 min (64 atoms, 144 k-points) on 16 vCPUs (AMD EPYC), summing to 25 min.", "r²SCAN single point (16 atoms, 64 k-points): 16 s on 4 vCPUs (AMD EPYC).", "Together these used 8.9 vCPU-hours.", "Its runs, timed or not, include those on the perfect crystal."]}}